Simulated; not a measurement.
{"formula": "MgNi2Ge", "space_group": "Cmcm", "property": "Bader charges", "method": {"name": "r²SCAN, with Bader's analysis of the density", "program": "our DFT code", "known_error": "In our tests on over 100 crystals, our DFT code's and VASP's mean charges of an element differed by 0.01 e in the median, and by about 0.3 e at most, in perchlorates, where our DFT code's match a calculation with all the electrons."}, "notes": ["A Bader charge is not an oxidation state: in a salt it's usually smaller, and in an alloy it also counts how the atoms share the space.", "Our own script averages the atoms' charges, and gives any maximum of the density on a bond between two like atoms of a non-metal or metalloid to those atoms.", "Electrons between the atoms, as in an electride, count as an atom's unless the density has a maximum there."], "caution": "The crystal's structure or ground state is in some doubt; see the notes after the results.", "structure": {"cell": {"a": 3.149, "b": 10.092, "c": 6.82}, "sites": [["Mg", "4c", 0, 0.0292, 0.25], ["Ni", "8f", 0, 0.3618, 0.0445], ["Ge", "4c", 0, 0.758, 0.25]], "relaxed_in": "r²SCAN", "starting_structure": "a calculated one from the Alexandria database"}, "values": {"mean_charges_e": {"Mg": 1.6, "Ni": -0.65, "Ge": -0.3}, "mean_basin_volumes_Å3": {"Mg": 5.5, "Ni": 16.3, "Ge": 16.1}}, "ground_state": {"method": "r²SCAN", "program": "our DFT code", "energy_above_hull_meV_per_atom": 106, "magnetic_order": "none"}, "notes_on_the_results": {"notes": ["The remaining notes are on the crystal's structure and ground state.", "Another structure of this formula, one built by analogy with a form of SrNi₂Ge, in space group P6_3/mmc, lies 48 meV per atom below the crystal."]}, "run_times": {"this_property": ["Our DFT code, r²SCAN single point with Bader charges (8 atoms, 864 k-points): 70 s on 4 vCPUs (Intel Xeon)."]}}